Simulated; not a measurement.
{"formula": "Rb3Pb2CeSe6", "space_group": "C2/m", "property": "plasma frequency and Fermi velocity", "method": {"name": "r²SCAN+rVV10", "program": "The DFT code and BoltzTraP2 26.3.1", "known_error": "In our tests on 28 metals, its plasma frequencies missed the measured ones by 13% in the median and were mostly too high, most of all in the magnets Fe and FeSn, at 1.7 and 2.6 times the measured."}, "notes": ["BoltzTraP2 interpolated the bands from 1162 irreducible k-points. The sums over the Fermi surface are at 300 K, without spin–orbit coupling. The plasma frequency is Drude's, unscreened. All electrons are taken to have one mean free path λ, which isn't calculated. Correlations that make electrons heavier are left out.", "Where Ce's 4f states lie at the Fermi level, their correlation can make the real velocity and plasma frequency far lower.", "The remaining notes are on the crystal's structure and ground state.", "r²SCAN leaves the 4f electron of trivalent Ce at the Fermi level, which can make an insulator a metal. A partly filled 4f shell has several states in r²SCAN, and a calculation can end in one that is up to 0.1 eV per atom above the lowest."], "values": {"plasma_frequency_eV": 1.49, "rms_fermi_velocity_1e5_m_per_s": 2.12, "resistivity_times_mean_free_path_1e-16_ohm_m2": 49.8, "lowest_plasma_frequency_eV": 0.22, "highest_plasma_frequency_eV": 1.83, "resistivity_times_mean_free_path_along_best_axis_1e-16_ohm_m2": 32.9, "resistivity_times_mean_free_path_along_worst_axis_1e-16_ohm_m2": null}, "structure": {"cell": {"a": 7.513, "b": 13.004, "c": 8.269, "beta": 107.55}, "sites": [["Rb", "2a", 0, 0, 0], ["Rb", "4g", 0, 0.3268, 0], ["Pb", "4h", 0, 0.1658, 0.5], ["Ce", "2d", 0, 0.5, 0.5], ["Se", "4i", 0.2511, 0, 0.7049], ["Se", "8j", 0.2261, 0.341, 0.7022]], "relaxed_in": "r²SCAN+rVV10", "starting_structure": "a calculated one from the Alexandria database"}, "ground_state": {"method": "r²SCAN+rVV10", "program": "dft", "energy_above_hull_meV_per_atom": 33, "magnetic_order": "none"}, "notes_on_the_results": {"notes": ["The plasma frequency is 1.83 eV along a, 1.79 along b and 0.22 normal to the ab plane, with a root mean square of 1.49. On their own k-mesh, these sums have 0.61 states per eV and atom at the Fermi level.", "The resistivity times λ is 32.9 × 10⁻¹⁶ Ω m² along a, 34.3 along b and 1500 normal to the ab plane, with a harmonic mean of 49.8. A product of over 999 isn't given as a value, since it is only rough, and the k-mesh's noise can make it far too low.", "The remaining notes are on the crystal's structure and ground state.", "The ground state's Fermi level lies about 0.2 eV below a gap of about 0.7 eV, with 1 hole between them for every 12 atoms."]}, "run_times": {"this_property": ["r²SCAN+rVV10 single point with band energies, 7 runs (12 atoms, 135 k-points): from 14 s (bands at 63 k-points) to 1.9 min (bands at 320 k-points) on 16 vCPUs (Intel Xeon), summing to 6.1 min.", "BoltzTraP2, band interpolation and Boltzmann transport, 4 runs (12 atoms, 2 bands): from 1 s (63 irreducible k-points) to 5 s (1,162 irreducible k-points) on 4 vCPUs (AMD EPYC), summing to 9 s.", "Together these used 98 vCPU-minutes."]}}